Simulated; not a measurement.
{"formula": "Mn3Pt12Au", "space_group": "P4/mmm", "property": "altermagnetism and spin splitting", "method": {"name": "r²SCAN", "program": "dft", "known_error": "Its classing of a given order agreed with a second analysis for all 137 antiferromagnets in our tests, so it is as sure as the calculated order and structure."}, "notes": ["The values leave out spin–orbit coupling.", "The remaining notes are on the crystal's structure and ground state.", "r²SCAN can give a metal moments that are too large, or that the real one lacks, and can choose the wrong order."], "caution": "The crystal's structure or ground state is in some doubt; see the notes after the results.", "values": {"is_altermagnet": false, "largest_spin_moment_within_a_sphere_μB": 4.09}, "structure": {"cell": {"a": 3.921, "c": 15.783}, "sites": [["Mn", "1a", 0, 0, 0], ["Mn", "2g", 0, 0, 0.2474], ["Pt", "1c", 0.5, 0.5, 0], ["Pt", "1d", 0.5, 0.5, 0.5], ["Pt", "2h", 0.5, 0.5, 0.2465], ["Pt", "4i", 0, 0.5, 0.1234], ["Pt", "4i", 0, 0.5, 0.3691], ["Au", "1b", 0, 0, 0.5]], "relaxed_in": "r²SCAN", "starting_structure": "a calculated one from the Alexandria database"}, "ground_state": {"method": "r²SCAN", "program": "dft", "energy_above_hull_meV_per_atom": 17, "magnetic_order": "antiferromagnetic", "kind_of_order_is_decided_in_this_method": false}, "notes_on_the_results": {"notes": ["In the calculated order, spins are parallel out to 7.84 Å, and opposed in all of the Mn2–Mn2 pairs at 7.97 Å and in none at 8.74 Å. An element's sites are numbered as they come in the structure. The real crystal's pattern can be another.", "It isn't an altermagnet, since a translation takes one spin's atoms to the other's, which makes the two spins' bands the same at every k-point. None of the orders that were searched is one.", "The remaining notes are on the crystal's structure and ground state.", "The magnetic order is undecided, since the lowest states are too close to rank with confidence."]}}